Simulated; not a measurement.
{"formula": "Al5As3S3", "space_group": "Pmm2", "property": "orbital make-up of the electronic states", "method": {"name": "r²SCAN, with Löwdin's projections of the states", "program": "our DFT code", "known_error": "In our tests on 61 crystals, our DFT code and VASP agreed within 0.05 eV on a centre and 1 point on a share nine times in ten, but another choice of orbitals often changes a share by 10 to 60% of itself, and typically moves a centre by 0.1 eV, or by 0.3 for an early metal's d and 0.7 for a metal's p."}, "notes": ["Our DFT code projects the states on free atoms' orbitals, made orthogonal by Löwdin's method, and our own script averages over energy, so counts and shares are approximate.", "A shell's centre is the mean energy of the middle 80% of its filled states, over all its element's atoms, and its marks are the means around their 10% and 90% points. Its count includes its share of the bonds, so a formally empty shell has one too.", "Energies are from the valence-band top, and states are counted down to −17 eV. A shell may have gaps between its marks, so its centre is a mean and needn't be a level. Weight in a distant band can pull a mark far out, and the centre too.", "The shares of the highest filled and the lowest empty state are means over any states that are degenerate with them. Those within 0.3 eV can differ, since a flatter band nearby can outweigh that state.", "The rest of the states lies in shells that aren't named, such as most elements' outer s, or in no orbital, as between the atoms.", "The remaining notes are on the crystal's structure and ground state.", "The gap in r²SCAN is typically 20 to 30% too narrow, by our tests."], "structure": {"cell": {"a": 3.878, "b": 11.617, "c": 5.583}, "sites": [["Al", "1a", 0, 0, 0], ["Al", "2g", 0, 0.3462, 0.0311], ["Al", "2h", 0.5, 0.1755, 0.5045], ["As", "1c", 0.5, 0, 0.2621], ["As", "2g", 0, 0.178, 0.7641], ["S", "1b", 0, 0.5, 0.8066], ["S", "2h", 0.5, 0.3367, 0.2687]], "relaxed_in": "r²SCAN", "starting_structure": "a calculated one, made by putting other elements into a structure from the Materials Project or the Crystallography Open Database and relaxing it with the learned potential PET-OMat"}, "values": {"filled_shells": {"Al 3p": {"electrons_per_atom": 1.7, "centre_eV": null, "lower_mark_eV": null, "upper_mark_eV": -1.5}, "As 4s": {"electrons_per_atom": 1.4, "centre_eV": -10.85, "lower_mark_eV": -11.6, "upper_mark_eV": -7.5}, "As 4p": {"electrons_per_atom": 3.9, "centre_eV": -2.59, "lower_mark_eV": -5.4, "upper_mark_eV": -1.0}, "S 3p": {"electrons_per_atom": 4.7, "centre_eV": -3.01, "lower_mark_eV": -5.7, "upper_mark_eV": -1.0}}, "shares_within_0.3_eV_of_the_valence_band_top_percent": {"As 4p": 60, "S 3p": 28, "Al 3p": 10, "the rest": 2}, "shares_within_0.3_eV_of_the_conduction_band_bottom_percent": {"Al 3p": 58, "As 4s": 11, "S 3p": 5, "As 4p": 2, "the rest": 24}, "shares_of_the_highest_filled_state_percent": {"As 4p": 84, "Al 3p": 10, "S 3p": 4, "the rest": 2}, "shares_of_the_lowest_empty_state_percent": {"Al 3p": 57, "As 4s": 8, "S 3p": 5, "As 4p": 1, "the rest": 30}}, "ground_state": {"method": "r²SCAN", "program": "our DFT code", "energy_above_hull_meV_per_atom": 25, "magnetic_order": "none"}, "notes_on_the_results": {"notes": ["Part of Al 3p lies far down, among the s bands, which pull its lower mark down to −12.4 eV, and can pull its centre too, which comes out at −5.20 eV, so neither is given as a value."]}, "run_times": {"this_property": ["Our DFT code, r²SCAN single point with density of states (11 atoms, 105 k-points, 700-point k-mesh for the density of states): 23 s on 16 vCPUs (AMD EPYC)."]}}